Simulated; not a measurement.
{"formula": "Sr4V2O9", "space_group": "P-3c1", "property": "dielectric response", "method": {"name": "r²SCAN perturbation theory, at 0 K", "program": "dft", "known_error": "In our tests against measurements, in r²SCAN, electronic permittivities under 5, in transition metals' compounds, were typically 10% off (4 crystals)."}, "notes": ["The indices and the reflectance, at normal incidence, hold well below the gap and above the vibrations, and the polarisability is by Clausius and Mossotti's relation. A single permittivity is a mean over directions, and the single index and the reflectance follow from the mean electronic permittivity. The principal indices are listed lowest first, and the birefringence is their spread.", "Tensors have x along a and y in the plane of a and b, and a Born tensor is that of the atom at its site's listed position, with a row for each direction of the field. An element's sites are numbered in the structure's order.", "The listed frequencies are harmonic, at Γ and transverse, with each degenerate set given once, and a negative one is imaginary. Stability away from Γ wasn't calculated.", "The remaining notes are on the crystal's structure and ground state.", "In our tests on thirteen oxides of pentavalent V, the gap in r²SCAN was from 13% narrower than the measured one to 30% wider, and more often wider."], "values": {"static_permittivity": null, "electronic_permittivity": 4.28, "ionic_permittivity": null, "refractive_index": 2.07, "principal_refractive_indices": [2.051, 2.078, 2.078], "birefringence": 0.028, "reflectance_below_the_gap": 0.121, "electronic_polarisability_Å3_per_formula_unit": 26.5, "static_permittivity_tensor": null, "electronic_permittivity_tensor": [[4.32, 0, 0], [0, 4.32, 0], [0, 0, 4.21]], "born_charges_e": [{"site": "Sr1", "mean": 2.98, "tensor": [[2.95, 0.09, 0], [-0.09, 2.95, 0], [0, 0, 3.05]]}, {"site": "Sr2", "mean": 2.49, "tensor": [[3.0, -0.02, 0], [0.02, 3.0, 0], [0, 0, 1.48]]}, {"site": "V", "mean": 4.91, "tensor": [[4.81, 0.07, 0], [-0.07, 4.81, 0], [0, 0, 5.12]]}, {"site": "O1", "mean": -2.27, "tensor": [[-3.07, 0, 0], [0, -1.46, 0.26], [0, 0.18, -2.29]]}, {"site": "O2", "mean": -2.32, "tensor": [[-1.66, 0.68, 0.47], [0.77, -3.24, -0.92], [0.64, -1.21, -2.07]]}], "infrared_active_frequencies_cm-1": [-61, 35, 80, 122, 151, 156, 205, 219, 282, 300, 308, 337, 383, 393, 420, 441, 518, 538, 557, 575, 672], "permittivity_that_each_adds": null, "other_optical_frequencies_cm-1": [-36, 54, 58, 86, 110, 119, 121, 125, 152, 157, 161, 173, 203, 205, 224, 240, 251, 291, 308, 317, 326, 328, 372, 420, 443, 451, 460, 473, 531, 546, 562, 608, 623, 624, 724, 740, 743], "highest_polar_longitudinal_frequency_cm-1": 743}, "structure": {"cell": {"a": 5.773, "c": 14.731}, "sites": [["Sr", "4d", "1/3", "2/3", 0.035], ["Sr", "4d", "1/3", "2/3", 0.2995], ["V", "4c", 0, 0, 0.1499], ["O", "6f", 0.243, 0, 0.25], ["O", "12g", 0.0472, 0.2957, 0.9062]], "relaxed_in": "r²SCAN", "starting_structure": "a guess, made by putting other elements into a known structure and scaling its cell"}, "ground_state": {"method": "r²SCAN", "program": "dft", "energy_above_hull_meV_per_atom": 233, "magnetic_order": "none"}, "notes_on_the_results": {"notes": ["The static permittivity is too unsure to count as a result. A vibration at Γ is imaginary, at 61i cm⁻¹, so in r²SCAN the crystal would distort, unless zero-point motion or heat holds it. The ions' response holds only at a minimum. Moving the atoms along the vibration at 61i cm⁻¹ would lower the space group to Cc or C2, or further, depending on how its components are combined. From the electrons and the real vibrations alone, the static permittivity would be 16.1 in the plane of a and b and 112 along c, with a mean of 47.9.", "The lowest optical vibration's kinetic energy is 43% V, 30% Sr and 28% O, and the highest one's 92% O.", "By site, the lowest vibration's kinetic energy is 43% V, 25% Sr1 and 18% O1.", "The structure's symmetry forbids piezoelectricity."]}, "run_times": {"this_property": ["r²SCAN DFPT Γ-point phonons, permittivity and Born charges with their ground state (30 atoms, 50 k-points, further k-points of its own for the field's response): 2.3 min on 16 vCPUs (AMD EPYC)."]}}